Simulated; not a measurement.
{"formula": "Ti4AuZn3", "space_group": "Pmma", "property": "relaxed structure and formation energy", "method": {"name": "r²SCAN", "program": "our DFT code", "known_error": "On alloys and other crystals with few anions or none in our tests, it missed measured formation enthalpies by 0.05 eV per atom and volumes by 1.5% on average. Its competing phases and elements may have used any of our builds. Put on one zero, their energies agreed within 0.13 meV per atom in nine of ten, but about one magnetic run in fifty ended in another state."}, "notes": ["A learned potential took the relaxation's first steps, and DFT finished it. No distortion of lower symmetry was looked for, except any that an order of spins or orbitals brings, so the crystal may be unstable against one.", "The values with spin–orbit coupling rest on a further run, with no atom moved and the spins started along c. All the others leave it out. In our tests on six compounds, our DFT code and VASP differed by 0.01 eV per atom on average in the coupling's effect on the formation energy.", "The hull is built from a list of measured and predicted phases of these elements, in the same method. Most of those were relaxed by a learned potential and then loosely by DFT, which in a few left the potential's cell as it was.", "In our tests the cohesive energies of 22 transition metals missed by 0.4 eV per atom on average, and a compound carries its elements' errors in proportion.", "The states at the Fermi level are averaged over about 0.1 eV.", "A label such as Ti1 counts that element's sites, in the structure's order.", "The formation energy is relative to ω-Ti (lower in r²SCAN than its usual form), fcc Au and hcp Zn.", "Our list of phases has no other structure of this formula, so none was compared.", "r²SCAN can give a metal moments that are too large, or that the real one lacks, and can choose the wrong order."], "values": {"formation_energy_eV_per_atom": -0.303, "energy_above_hull_meV_per_atom": 36, "cohesive_energy_eV_per_atom": 3.62, "band_gap_eV": 0.0, "states_at_fermi_level_per_eV_per_atom": 0.49, "unenhanced_sommerfeld_coefficient_mJ_per_K2_per_mol_of_atoms": 1.17, "density_g_per_cm3": 7.68, "volume_Å3_per_atom": 15.79, "magnetic_order": "ferromagnetic", "kind_of_order_is_decided_in_this_method": true, "net_moment_μB_per_formula_unit": 4.22, "formation_energy_with_spin_orbit_eV_per_atom": -0.316, "band_gap_with_spin_orbit_eV": 0.0, "states_at_fermi_level_with_spin_orbit_per_eV_per_atom": 0.5, "dimensions_of_bonding": 3, "is_polar": false, "nearest_neighbours_Å": {"Ti–Zn": 2.78, "Au–Zn": 2.8}, "neighbours": {"Ti1": "6 Zn (4 at 2.79 and 2 at 2.82 Å), 4 Ti (2 at 2.80, 1 at 2.81 and 1 at 2.94 Å) and 2 Au at 2.83 Å [cuboctahedron]", "Ti2": "6 Zn at 2.78 to 2.83 Å, 4 Ti (2 at 2.80, 1 at 2.81 and 1 at 2.94 Å) and 2 Au at 2.82 Å [anticuboctahedron]", "Au": "4 Zn (2 at 2.80 and 2 at 2.88 Å) and 8 Ti (4 at 2.82 and 4 at 2.83 Å) [cuboctahedron]", "Zn1": "8 Ti (4 at 2.78 and 4 at 2.79 Å), 2 Zn at 2.80 Å and 2 Au at 2.88 Å [cuboctahedron]", "Zn2": "2 Au at 2.80 Å, 8 Ti (6 at 2.82 and 2 at 2.83 Å) and 2 Zn at 2.88 Å [anticuboctahedron]", "Zn3": "8 Ti (2 at 2.78, 4 at 2.79 and 2 at 2.80 Å) and 4 Zn (2 at 2.80 and 2 at 2.88 Å) [anticuboctahedron]"}, "lowest_mixture_of_other_formulas": [{"formula": "TiZn2", "space_group": "P6_3/mmc", "share_of_atoms": 0.562, "formation_energy_eV_per_atom": -0.29, "structure_is_from": "the Materials Project"}, {"formula": "Ti3Au", "space_group": "Pm-3n", "share_of_atoms": 0.375, "formation_energy_eV_per_atom": -0.387, "structure_is_from": "the Materials Project"}, {"formula": "TiAu", "space_group": "Pmma", "share_of_atoms": 0.062, "formation_energy_eV_per_atom": -0.478, "structure_is_from": "the Materials Project"}], "energy_above_that_mixture_meV_per_atom": 36}, "structure": {"cell": {"a": 9.1, "b": 5.756, "c": 4.823}, "sites": [["Ti", "4g", 0, 0.2556, 0], ["Ti", "4k", 0.25, 0.2558, 0.3397], ["Au", "2c", 0, 0, 0.5], ["Zn", "2d", 0, 0.5, 0.5], ["Zn", "2e", 0.25, 0, 0.8388], ["Zn", "2f", 0.25, 0.5, 0.8374]], "relaxed_in": "r²SCAN", "before_relaxation": {"source": "a calculated one from the Alexandria database", "space_group": "Pmma", "cell": {"a": 9.176, "b": 5.763, "c": 4.855}, "sites": [["Ti", "4g", 0, 0.2557, 0], ["Ti", "4k", 0.25, 0.2567, 0.3393], ["Au", "2c", 0, 0, 0.5], ["Zn", "2d", 0, 0.5, 0.5], ["Zn", "2e", 0.25, 0, 0.8423], ["Zn", "2f", 0.25, 0.5, 0.8382]]}}, "run_times": {"relaxation_and_ground_state": ["The learned potential PET-MAD, first guess at the structure, which DFT may not use (16 atoms): 13 s on 4 vCPUs (AMD EPYC).", "Our DFT code, r²SCAN single point, 2 runs (16 atoms): 18 s (120 k-points, light settings) and 23 s (36 k-points, spin-polarised) on 4 vCPUs (Intel Xeon).", "Our DFT code, r²SCAN single point, 36 runs (spin-polarised): from 14 s to 2.9 min (both of those: 32 atoms, 60 k-points, light settings) on 16 vCPUs, summing to 30 min.", "Our DFT code, r²SCAN relaxation, 3 runs (spin-polarised): from 44 s (16 atoms, 150 k-points, 5 steps) to 1.8 min (32 atoms, 96 k-points, 5 steps) on 16 vCPUs (Intel Xeon), summing to 3.7 min.", "Our DFT code, r²SCAN single point, 3 runs (spin-polarised, light settings): from 60 s (32 atoms, 60 k-points) to 5.8 min (16 atoms, 120 k-points) on 16 vCPUs (Intel Xeon), summing to 11 min.", "Our DFT code, r²SCAN single point with band energies (16 atoms, 384 k-points, bands at 170 k-points, spin-polarised): 29 s on 16 vCPUs (AMD EPYC).", "Our DFT code, r²SCAN single point with density of states (16 atoms, 90 k-points, 720-point k-mesh for the density of states, spin-polarised): 17 s on 16 vCPUs (AMD EPYC).", "Our DFT code, r²SCAN+SOC single point with density of states (16 atoms, 90 k-points, 720-point k-mesh for the density of states): 1.9 min on 16 vCPUs (Intel Xeon).", "Together these used 13 vCPU-hours."]}}